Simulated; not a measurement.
{"formula": "BiInTeO6", "space_group": "P-31c", "property": "effective masses", "method": {"name": "r²SCAN without spin–orbit coupling or phonons, as the bare bands' conductivity masses, averaged over each edge's carriers at 300 K", "program": "The DFT code and BoltzTraP2 26.3.1", "known_error": "Without spin–orbit coupling, masses in compounds of Tl, Pb, Bi, Po or At can be far off, and in our tests on two lead chalcogenides were about four times the measured ones or more."}, "notes": ["A carrier's mass is the harmonic mean over directions.", "The distance to the next band is the least at one k-point, among the states within 0.1 eV of the edge.", "Spin–orbit coupling on its heavy atoms can change the masses markedly.", "Coordinates of k are in the reciprocal axes of the conventional cell.", "The remaining notes are on the crystal's structure and ground state.", "With spin–orbit coupling a gap in r²SCAN is usually too narrow, so it needn't be nearer the real one than the gap without."], "structure": {"cell": {"a": 5.42, "c": 9.764}, "sites": [["Bi", "2b", 0, 0, 0], ["In", "2c", "1/3", "2/3", 0.25], ["Te", "2d", "2/3", "1/3", 0.25], ["O", "12i", 0.0312, 0.378, 0.6386]], "relaxed_in": "r²SCAN", "starting_structure": "a calculated one from the Alexandria database"}, "values": {"electron_mass_mₑ": 0.52, "electron_masses_by_direction_mₑ": {"in the ab plane": 0.46, "along c": 0.71}, "electron_density_of_states_mass_mₑ": 0.51, "effective_density_of_conduction_states_at_300_K_per_cm3": 9.2e+18, "conduction_bottom_at": "Γ", "distance_to_the_next_conduction_band_eV": 0.98, "hole_mass_mₑ": 0.74, "hole_masses_by_direction_mₑ": {"in the ab plane": 0.81, "along c": 0.64}, "hole_density_of_states_mass_mₑ": 1.1, "effective_density_of_valence_states_at_300_K_per_cm3": 3e+19, "valence_top_at": "near k = (0.33, 0.33, 0.27)", "distance_to_the_next_valence_band_eV": 0.81}, "ground_state": {"method": "r²SCAN", "program": "dft", "energy_above_hull_meV_per_atom": 22, "magnetic_order": "none"}, "notes_on_the_results": {"notes": ["The remaining notes are on the crystal's structure and ground state.", "Without spin–orbit coupling, a wide gap in r²SCAN of an oxide of Bi is typically within about 10% of the measured edge of absorption."]}, "run_times": {"this_property": ["r²SCAN single point with band energies, 2 runs (18 atoms, 48 k-points): 8 s (bands at 1 k-point) and 13 s (bands at 40 k-points) on 4 vCPUs (AMD EPYC).", "r²SCAN single point with band energies, 4 runs (18 atoms, 48 k-points): from 12 s (bands at 107 k-points) to 19 s (bands at 241 k-points) on 16 vCPUs (AMD EPYC), summing to 63 s.", "BoltzTraP2, band interpolation and Boltzmann transport (18 atoms, 3 bands, 348 irreducible k-points): 6 s on 4 vCPUs (Intel Xeon).", "Together these used 19 vCPU-minutes."]}}